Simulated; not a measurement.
{"formula": "TlPb2CeBr8", "space_group": "P2/m", "property": "band gap", "method": {"name": "HSE06, without phonons or spin–orbit coupling", "program": "dft", "known_error": "We have no test on such magnets, and in our tests on 44 magnetic insulators of 3d metals HSE06 missed the measured gap by 0.7 eV on average."}, "notes": ["The least direct gap is taken within one spin.", "Spin–orbit coupling, which is left out, may narrow this gap.", "In our tests on 186 insulators with lead, it took 0.3 eV off the gap in the median, and up to 1.4.", "Coordinates of k are in the reciprocal axes of the conventional cell.", "The remaining notes are on the crystal's structure and ground state.", "r²SCAN+U can choose the wrong magnetic order, or give one to a crystal that really has none."], "caution": "The crystal's structure or ground state is in some doubt; see the notes after the results.", "structure": {"cell": {"a": 6.908, "b": 9.245, "c": 7.244, "beta": 90.63}, "sites": [["Tl", "1a", 0, 0, 0], ["Pb", "2l", 0.5, 0.2454, 0.5], ["Ce", "1b", 0, 0.5, 0], ["Br", "2m", 0.2643, 0, 0.631], ["Br", "2n", 0.243, 0.5, 0.6659], ["Br", "4o", 0.2503, 0.275, 0.1534]], "relaxed_in": "r²SCAN+U (U = 1 eV on Ce)", "starting_structure": "a calculated one from the Alexandria database"}, "values": {"band_gap_eV": 3.54, "gap_type": "indirect", "valence_top_at": "zone-boundary point k = (0, 0.5, 0)", "conduction_bottom_at": "zone-boundary point k = (0.5, 0, 0)", "least_direct_gap_eV": 3.85, "least_direct_gap_at": "zone-boundary point k = (0.5, 0.5, 0)", "band_gap_with_spin_orbit_eV": null, "sizes_of_the_largest_moments_within_atomic_spheres_μB": {"Ce": 0.99}}, "ground_state": {"method": "r²SCAN+U", "program": "dft", "energy_above_hull_meV_per_atom": 47, "band_gap_eV": 2.09, "band_gap_with_spin_orbit_eV": 1.99, "magnetic_order": "ferromagnetic", "kind_of_order_is_decided_in_this_method": false}, "notes_on_the_results": {"notes": ["Both edges belong to the majority spin.", "HSE06 with spin–orbit coupling isn't set up here for magnets. The change that the coupling makes in r²SCAN+U would leave a gap of 3.44 eV, but what it does to this partly filled shell there needn't hold in HSE06.", "The remaining notes are on the crystal's structure and ground state.", "The magnetic order is undecided, since the lowest states are too close to rank with confidence."]}, "run_times": {"this_property": ["HSE06 single point with band energies (12 atoms, 20 k-points, bands at 6 k-points, spin-polarised): 21 min on 16 vCPUs (Intel Xeon)."]}}